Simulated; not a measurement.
{"formula": "Hf2ZrInN", "space_group": "P4/mmm", "property": "electric field gradients and quadrupole couplings", "method": {"name": "r²SCAN", "program": "dft", "known_error": "In our tests on 74 crystals, 83 quadrupole couplings of various elements lay typically 10% from the measured ones, and within 25% four times in five, though small ones can be far off."}, "notes": ["The gradients are for atoms at rest. Vzz is the tensor's principal value of largest size. A coupling is the size of eQVzz/h, for the isotope's tabulated quadrupole moment Q (Stone, IAEA, INDC(NDS)-0833, 2021).", "Spin–orbit coupling is left out, which can move the gradients at and beside Hf and In. In our tests it moved some heavy elements' by next to nothing, and Bi's in Bi₂Se₃ by over half."], "caution": "Some of these results are doubtful; see the notes after them.", "values": {"sites": {"Hf": {"Vzz_1e21_V_per_m2": -45.3, "asymmetry": 0.29, "isotope": "177Hf", "quadrupole_coupling_size_MHz": 3691, "highest_NQR_line_MHz": 784}, "Zr": {"Vzz_1e21_V_per_m2": -9.17, "asymmetry": 0.0, "isotope": "91Zr", "quadrupole_coupling_size_MHz": 39.0, "highest_NQR_line_MHz": 11.7}, "In": {"Vzz_1e21_V_per_m2": 3.54, "asymmetry": 0.0, "Vzz_axis": "along c", "isotope": "115In", "quadrupole_coupling_size_MHz": 66.1, "highest_NQR_line_MHz": 11.0}, "N": {"Vzz_1e21_V_per_m2": 2.57, "asymmetry": 0.0, "isotope": "14N", "quadrupole_coupling_size_MHz": 1.27, "highest_NQR_line_MHz": 0.952}}}, "structure": {"cell": {"a": 4.356, "c": 4.734}, "sites": [["Hf", "2e", 0, 0.5, 0.5], ["Zr", "1a", 0, 0, 0], ["In", "1c", 0.5, 0.5, 0], ["N", "1b", 0, 0, 0.5]], "relaxed_in": "r²SCAN", "starting_structure": "a calculated one from the Alexandria database"}, "ground_state": {"method": "r²SCAN", "program": "dft", "energy_above_hull_meV_per_atom": 112, "magnetic_order": "none"}, "notes_on_the_results": {"notes": ["By Löwdin's projections, In's p orbital along the axis of Vzz holds 0.86 electrons, and the two across it 0.87 each on average. These counts move charge from anions to cations, so they compare only between sites with like neighbours, and to about 0.03 electron. In our tests an imbalance of under 0.2 electron followed the gradient poorly.", "At Hf, Zr and N, a coarser mesh of k-points may change the gradient by up to a quarter, or by 0.04 × 10²¹ V/m² where it is small."]}, "run_times": {"this_property": ["r²SCAN single point with electric field gradients, 2 runs (5 atoms): 21 s (2,048 k-points) and 25 s (4,056 k-points) on 4 vCPUs (AMD EPYC).", "r²SCAN single point (5 atoms, 896 k-points): 17 s on 4 vCPUs (Intel Xeon).", "Together these used 4.2 vCPU-minutes."]}}